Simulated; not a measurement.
{"formula": "Rh3CuB2", "space_group": "C2/m", "property": "plasma frequency and Fermi velocity", "method": {"name": "r²SCAN", "program": "The DFT code and BoltzTraP2 26.3.1", "known_error": "In our tests on 28 metals, its plasma frequencies missed the measured ones by 13% in the median and were mostly too high, most of all in the magnets Fe and FeSn, at 1.7 and 2.6 times the measured."}, "notes": ["BoltzTraP2 interpolated the bands from 1226 irreducible k-points. The sums over the Fermi surface are at 300 K, without spin–orbit coupling. The plasma frequency is Drude's, unscreened. All electrons are taken to have one mean free path λ, which isn't calculated. Correlations that make electrons heavier are left out."], "values": {"plasma_frequency_eV": 4.4, "rms_fermi_velocity_1e5_m_per_s": 4.29, "resistivity_times_mean_free_path_1e-16_ohm_m2": 11.5, "lowest_plasma_frequency_eV": 3.06, "highest_plasma_frequency_eV": 5.7, "resistivity_times_mean_free_path_along_best_axis_1e-16_ohm_m2": 6.69, "resistivity_times_mean_free_path_along_worst_axis_1e-16_ohm_m2": 23.2}, "structure": {"cell": {"a": 10.657, "b": 2.824, "c": 8.889, "beta": 100.86}, "sites": [["Rh", "4i", 0.0089, 0, 0.1675], ["Rh", "4i", 0.1198, 0, 0.4679], ["Rh", "4i", 0.2905, 0, 0.2539], ["Cu", "4i", 0.3396, 0, 0.9743], ["B", "4i", 0.3484, 0, 0.7125], ["B", "4i", 0.4819, 0, 0.3507]], "relaxed_in": "r²SCAN", "starting_structure": "a calculated one, made by putting other elements into a structure from the Materials Project or the Crystallography Open Database and relaxing it with the learned potential PET-OMat"}, "ground_state": {"method": "r²SCAN", "program": "dft", "energy_above_hull_meV_per_atom": 72, "magnetic_order": "none"}, "notes_on_the_results": {"notes": ["The plasma frequency is 5.70 eV along b, 4.04 at 2° from [10−1] and 3.06 at 8° from [101], with a root mean square of 4.40. On their own k-mesh, these sums have 0.44 states per eV and atom at the Fermi level.", "The resistivity times λ is 6.69 × 10⁻¹⁶ Ω m² along b, 14.6 at 7° from [10−1] and 23.2 at 3° from [101], with a harmonic mean of 11.5."]}, "run_times": {"this_property": ["r²SCAN single point with band energies, 6 runs (12 atoms, 400 k-points): from 7 s (bands at 176 k-points) to 30 s (bands at 481 k-points) on 16 vCPUs, summing to 83 s.", "BoltzTraP2, band interpolation and Boltzmann transport, 3 runs (12 atoms, 9 bands): from 4 s (176 irreducible k-points) to 8 s (1,226 irreducible k-points) on 4 vCPUs (AMD EPYC), summing to 16 s.", "Together these used 23 vCPU-minutes."]}}